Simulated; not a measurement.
{"formula": "Mo2CrSi", "space_group": "Ama2", "property": "altermagnetism and spin splitting", "method": {"name": "r²SCAN", "program": "The DFT code and BoltzTraP2 26.3.1", "known_error": "Its classing of a given order agreed with a second analysis for all 137 antiferromagnets in our tests, and r²SCAN overstated the largest splitting by 40% in the one metal that we set against photoemission (Yang et al., arXiv:2405.12575)."}, "notes": ["The remaining notes are on the crystal's structure and ground state.", "r²SCAN puts the magnetic metals Cr, Fe and Co too low in energy beside many of their compounds, so one that has been made can seem unstable, most of all where that element is among its competing phases.", "r²SCAN can give a metal moments that are too large, or that the real one lacks, and can choose the wrong order."], "structure": {"cell": {"a": 4.852, "b": 6.714, "c": 6.725}, "sites": [["Mo", "4a", 0, 0, 0], ["Mo", "4b", 0.25, 0.1253, 0.3736], ["Cr", "4b", 0.25, 0.3769, 0.1216], ["Si", "4b", 0.25, 0.2435, 0.7496]], "relaxed_in": "r²SCAN", "starting_structure": "a calculated one from the Open Quantum Materials Database"}, "values": {"is_altermagnet": true, "largest_spin_moment_within_a_sphere_μB": 1.32, "wave_type": "d", "mean_splitting_in_the_top_1_eV_of_filled_states_eV": 0.128, "mean_splitting_in_the_bottom_1_eV_of_empty_states_eV": 0.14, "largest_splitting_in_those_filled_states_eV": 0.613, "largest_spin_polarisation_of_a_current_percent": 22, "is_clearly_below_other_sorts_of_order": null, "best_other_order_less_best_altermagnet_meV_per_magnetic_atom": 14}, "ground_state": {"method": "r²SCAN", "program": "dft", "energy_above_hull_meV_per_atom": 64, "magnetic_order": "antiferromagnetic"}, "notes_on_the_results": {"notes": ["In the calculated order, spins are opposed in all of the Cr–Cr pairs at 2.94 Å. The real crystal's pattern can be another.", "It is an altermagnet, of d-wave type. No translation or inversion takes one spin's atoms to the other's, but a twofold rotation does. So the two spins' bands are split, with a sign that changes across two surfaces through Γ. Of the orders that were searched, the best that isn't an altermagnet lies 14 meV per Cr higher. That compares the best order of each sort on the structure and k-points of the search's rougher runs, and so leaves out what each gains by relaxing. An order that alternates from cell to cell is no altermagnet. For each of the 5 distinct ways to double the cell, the one that is most like this order was also run, with no atom moved from this order's own relaxed structure. The lowest of those, which alternates across the (100) planes, lies 18 meV per Cr higher. Of the others, 1 couldn't be compared, since it turned into an altermagnet as the electrons converged. The energy that is given for the best other order counts the lowest of the doubled cells too.", "The splittings leave out spin–orbit coupling, and are between each band and the same band of the other spin at its k-point. A mean splitting is over a mesh of 1,009 k-points that is skewed to keep off the planes where symmetry allows no splitting. The largest splitting found in the top 1 eV of the filled states is 0.61 eV, between −0.02 and +0.60 eV from the Fermi level, at the zone-boundary point k = (0.5, 0.5, 0.5). Bands are paired in order of energy, which understates a splitting where they cross. By BoltzTraP2, at 300 K and with one relaxation time for both spins, a current is polarised by up to 22%, one way along [0 1 1] and the other way along [0 1 −1]. Here k is in the reciprocal axes of the conventional cell."]}, "run_times": {"this_property": ["r²SCAN single point with band energies (8 atoms, 810 k-points, bands at 504 k-points, spin-polarised): 45 s on 16 vCPUs (AMD EPYC).", "BoltzTraP2, band interpolation and Boltzmann transport for one spin (8 atoms, 6 bands, 500 irreducible k-points): 4 s on 16 vCPUs (AMD EPYC).", "r²SCAN single point, 8 runs (spin-polarised): from 18 s to 2.3 min (both of those: 16 atoms, 216 k-points) on 16 vCPUs (AMD EPYC), summing to 6.5 min.", "Together these used 2.0 vCPU-hours."]}}